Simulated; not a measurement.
{"formula": "BaAu3Sn4", "space_group": "P4/mmm", "property": "Bader charges", "method": {"name": "r²SCAN, with Bader's analysis of the density", "program": "our DFT code", "known_error": "In our tests on over 100 crystals, our DFT code's and VASP's mean charges of an element differed by 0.01 e in the median, and by about 0.3 e at most, in perchlorates, where our DFT code's match a calculation with all the electrons."}, "notes": ["A Bader charge is not an oxidation state: in a salt it's usually smaller, and in an alloy it also counts how the atoms share the space.", "Our own script averages the atoms' charges, and gives any maximum of the density on a bond between two like atoms of a non-metal or metalloid to those atoms.", "Electrons between the atoms, as in an electride, count as an atom's unless the density has a maximum there.", "The values leave out spin–orbit coupling."], "values": {"mean_charges_e": {"Ba": 1.34, "Au": -0.97, "Sn": 0.39}, "mean_basin_volumes_Å3": {"Ba": 27.4, "Au": 27.2, "Sn": 24.3}}, "structure": {"cell": {"a": 4.839, "c": 8.812}, "sites": [["Ba", "1a", 0, 0, 0], ["Au", "1b", 0, 0, 0.5], ["Au", "2h", 0.5, 0.5, 0.1559], ["Sn", "4i", 0, 0.5, 0.3205]], "relaxed_in": "r²SCAN", "starting_structure": "a calculated one from the Alexandria database"}, "ground_state": {"method": "r²SCAN", "program": "our DFT code", "energy_above_hull_meV_per_atom": 37, "magnetic_order": "none"}, "run_times": {"this_property": ["Our DFT code, r²SCAN single point with Bader charges (8 atoms, 400 k-points): 26 s on 4 vCPUs (AMD EPYC)."]}}